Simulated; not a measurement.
{"formula": "Pb2ZrTiO6", "space_group": "Pm", "property": "orbital make-up of the electronic states", "method": {"name": "r²SCAN, with Löwdin's projections of the states", "program": "our DFT code", "known_error": "In our tests on 61 crystals, our DFT code and VASP agreed within 0.05 eV on a centre and 1 point on a share nine times in ten, but another choice of orbitals often changes a share by 10 to 60% of itself, and typically moves a centre by 0.1 eV, or by 0.3 for an early metal's d and 0.7 for a metal's p."}, "notes": ["Our DFT code projects the states on free atoms' orbitals, made orthogonal by Löwdin's method, and our own script averages over energy, so counts and shares are approximate.", "A shell's centre is the mean energy of the middle 80% of its filled states, over all its element's atoms, and its marks are the means around their 10% and 90% points. Its count includes its share of the bonds, so a formally empty shell has one too.", "What a shell has below the lowest energy that is counted, as in the 2s bands of N, O and F, is left out, so its count can be short.", "Energies are from the valence-band top, and states are counted down to −12 eV, or −17 for Pb 6s. A shell may have gaps between its marks, so its centre is a mean and needn't be a level. Weight in a distant band can pull a mark far out, and the centre too.", "The shares of the highest filled and the lowest empty state are means over any states that are degenerate with them. Those within 0.3 eV can differ, since a flatter band nearby can outweigh that state.", "The rest of the states lies in shells that aren't named, such as most elements' outer s, or in no orbital, as between the atoms. Most metals' empty p shells aren't projected on, so their neighbours' counts and shares take in part of that weight.", "These states are calculated without spin–orbit coupling, which would split Pb 6p.", "The remaining notes are on the crystal's structure and ground state.", "The gap in r²SCAN is typically 20 to 30% too narrow, by our tests.", "With spin–orbit coupling a gap in r²SCAN is usually too narrow, so it needn't be nearer the real one than the gap without."], "caution": "The crystal's structure or ground state is in some doubt; see the notes after the results.", "structure": {"cell": {"a": 8.503, "b": 7.999, "c": 8.078, "beta": 90.84}, "sites": [["Pb", "2c", 0, 0.2415, 0], ["Pb", "2c", -0.0015, 0.25, 0.4959], ["Pb", "2c", 0.5007, 0.2615, 0.4996], ["Pb", "2c", 0.4985, 0.2661, -0.0042], ["Zr", "1a", 0.2813, 0, 0.2325], ["Zr", "1a", 0.2825, 0, 0.7335], ["Zr", "1a", 0.7782, 0, 0.7344], ["Zr", "1b", 0.7793, 0.5, 0.2343], ["Ti", "1a", 0.7735, 0, 0.2361], ["Ti", "1b", 0.2739, 0.5, 0.2429], ["Ti", "1b", 0.2676, 0.5, 0.74], ["Ti", "1b", 0.7783, 0.5, 0.7367], ["O", "1a", 0.0519, 0, 0.2161], ["O", "1a", 0.0479, 0, 0.7321], ["O", "1a", 0.3282, 0, 0.9813], ["O", "1a", 0.3175, 0, 0.4806], ["O", "1a", 0.5477, 0, 0.7182], ["O", "1a", 0.5648, 0, 0.2332], ["O", "1a", 0.8192, 0, 0.4724], ["O", "1a", 0.8107, 0, 0.9886], ["O", "1b", 0.0629, 0.5, 0.2282], ["O", "1b", 0.0627, 0.5, 0.7277], ["O", "1b", 0.3138, 0.5, 0.9741], ["O", "1b", 0.3119, 0.5, 0.4768], ["O", "1b", 0.549, 0.5, 0.2232], ["O", "1b", 0.5694, 0.5, 0.7229], ["O", "1b", 0.8205, 0.5, 0.4879], ["O", "1b", 0.8152, 0.5, 0.9735], ["O", "2c", 0.3165, 0.2621, 0.7241], ["O", "2c", 0.3152, 0.2611, 0.2226], ["O", "2c", 0.8173, 0.2426, 0.2282], ["O", "2c", 0.817, 0.2589, 0.7246]], "relaxed_in": "r²SCAN", "starting_structure": "a calculated one from the Open Quantum Materials Database"}, "values": {"filled_shells": {"Pb 6s": {"electrons_per_atom": 1.8, "centre_eV": -5.65, "lower_mark_eV": -7.4, "upper_mark_eV": -0.9}, "Pb 6p": {"electrons_per_atom": 0.9, "centre_eV": -3.23, "lower_mark_eV": -4.6, "upper_mark_eV": -1.2}, "Zr 4d": {"electrons_per_atom": 1.8, "centre_eV": -3.53, "lower_mark_eV": -5.7, "upper_mark_eV": -1.7}, "Ti 3d": {"electrons_per_atom": 2.0, "centre_eV": -3.32, "lower_mark_eV": -4.9, "upper_mark_eV": -1.7}, "O 2p": {"electrons_per_atom": 4.9, "centre_eV": -2.5, "lower_mark_eV": -4.5, "upper_mark_eV": -1.0}}, "shares_within_0.3_eV_of_the_valence_band_top_percent": {"O 2p": 69, "Pb 6s": 23, "Pb 6p": 5, "Ti 3d": 1, "the rest": 1}, "shares_within_0.3_eV_of_the_conduction_band_bottom_percent": {"Ti 3d": 73, "Zr 4d": 16, "O 2p": 5, "Pb 6p": 4, "the rest": 1}, "shares_of_the_highest_filled_state_percent": {"O 2p": 71, "Pb 6s": 23, "Pb 6p": 4, "Ti 3d": 1, "the rest": 1}, "shares_of_the_lowest_empty_state_percent": {"Ti 3d": 73, "Zr 4d": 22, "Pb 6p": 3, "O 2p": 1}}, "ground_state": {"method": "r²SCAN", "program": "our DFT code", "energy_above_hull_meV_per_atom": 30, "magnetic_order": "none"}, "notes_on_the_results": {"notes": ["The remaining notes are on the crystal's structure and ground state.", "The crystal's relaxation moved far from the starting structure.", "Another structure of this formula, one from the Materials Project in space group P4mm, lies 8 meV per atom below the crystal.", "The ground state's band edges weren't searched for again with spin–orbit coupling, so its gap with that may be too wide."]}, "run_times": {"this_property": ["Our DFT code, r²SCAN single point with density of states (40 atoms, 36 k-points, 7×7×7 k-mesh for the density of states): 4.3 min on 16 vCPUs (AMD EPYC)."]}}